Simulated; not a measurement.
{"material": "Fm-3m TaN(100) on Fm-3m TiC(100)", "family": "joints between two conductors", "design": {"substrate": "TiC", "film": "TaN Fm-3m", "fit": 1}, "method": "One abrupt interface between two stoichiometric slabs in vacuum, at 0 K, with the film strained to the substrate. Indices are on the axes of each space group's standard setting. Each crystal was relaxed beforehand in r²SCAN+rVV10 in VASP. The learned potential PET-MAD ranked its faces and endings, and with D3 chose the arrangement, and but for magnetic metals and some other magnets set the film's thinning and inner displacements and each slab's far face, which DFT holds as they are. r²SCAN+rVV10 in our DFT code (PAW, 480 eV, dipole correction) relaxed up to 6 Å on each side of the interface, and the same atoms of each slab alone, for up to three pairs of endings. The values are those of the pair with the highest work of separation less the cost of its two cuts, which is the potential's less what the bare slabs gain in DFT.", "check_against_measurements": {"summary": "The works were compared with published values for 30 pairs. The 6 pairs of solid elements, whose values rest on estimated surface energies, were 0.27 J/m² off (root mean square), but the 24 of a metal on a carbide, nitride or boride, mostly measured as liquid drops and then raised by 28% (the median by which the solid metals' calculated surface energies exceed their liquids' measured surface tensions), were 1.3 J/m² too high on average, and their differences hardly beat predicting none (1.15 against 1.26 J/m²). The work functions of 41 faces, nearly all of elements, were 0.31 eV off, and 0.11 eV too low on average. Works between other compounds, and the distance, are unchecked. About a fifth of the library was added after this comparison: most of its magnets, ordered alloys and semimetals, every crystal of over 24 atoms, and those with Pr, Nd or a noble gas.", "properties": {"work of separation": {"bar": "missed, with an error in a change of 1.18 J/m², against a bar of 0.45 and 1.44 for predicting no change", "least_change_taken_as_resolved": "1.45 J/m²"}, "contact potential": {"bar": "missed, with an error in a change of 0.41 eV, against a bar of 0.30 and 0.82 for predicting no change", "least_change_taken_as_resolved": "0.45 eV"}}}, "warnings": ["Nothing tests how far the two crystals would react in time, or whether this interface could be grown. Other faces, endings or oxygen contents can give very different values."], "substrate": {"formula": "TiC", "space_group": "Fm-3m", "lattice_lengths_A": [4.326, 4.326, 4.326], "face": "(100)", "cells_in_the_ending": 1, "outer_planes_before_relaxing": "TiC, TiC at 2.2 Å", "on_the_relaxed_bare_face": "each element's outermost atom lies at a depth of 0.0 Å for C and 0.1 Å for Ti", "bare_work_function_eV": 4.52}, "film": {"formula": "TaN", "space_group": "Fm-3m", "lattice_lengths_A": [4.389, 4.389, 4.389], "face": "(100)", "cells_in_the_ending": 1, "outer_planes_before_relaxing": "TaN, TaN at 2.2 Å", "on_the_relaxed_bare_face": "each element's outermost atom lies at a depth of 0.0 Å for N and 0.4 Å for Ta", "note": "The lattice lengths are the unstrained crystal's, and the bare levels the strained film's.", "bare_work_function_eV": 3.13}, "fit": "1 cell of TaN(100) on 1 of TiC(100), with [01-1] along [011], in 9.4 Å² and 24 atoms; the film is strained by −1.4% and −1.4% in the plane and +1.0% along its normal", "values": {"work_of_separation_J_per_m2": 4.39, "shortest_distance_across_A": 2.16, "contact_potential_eV": -1.38}, "standard_errors": {}, "definitions": {"work_of_separation_J_per_m2": "The energy to part the interface into two relaxed slabs, with the film still strained.", "shortest_distance_across_A": "The shortest distance between an atom of the substrate and one of the film.", "contact_potential_eV": "The film's work function less the substrate's, on the bare faces that join."}, "search": ["the learned potential PET-MAD, with D3's dispersion, relaxed 32 placings, and has a work of separation of 4.26 J/m² for this one", "TiC ends, before relaxing and in one cell of its face, in TiC, TiC at 2.2 Å", "TaN ends, before relaxing and in one cell of its face, in TaN, TaN at 2.2 Å"], "other_endings": [], "bonding": "shortest distance across 2.16 Å (Ta–C, the film's atom first); contacts within 1.17 times their covalent radii and 0.7 Å of both atoms' shortest: Ta–C 10.7 per nm² at 2.16 Å, N–Ti 10.7 per nm² at 2.18 Å", "structure": {"cell_A": [[3.059, 0.0, 0.0], [0.0, 3.059, 0.0], [0.0, 0.0, 38.4]], "symbols": "Ti C Ti C Ti C Ti C Ti C Ti C Ta N Ta N Ta N Ta N Ta N Ta N", "substrate_atoms": 12, "positions_from_the_learned_potential_A": [[1.53, 1.53, 7.07], [3.06, 0.0, 6.97], [3.06, 0.0, 9.16], [1.53, 1.53, 9.14], [1.53, 1.53, 11.3], [3.06, 3.06, 11.3], [0.0, 0.0, 13.46], [1.53, 1.53, 13.47], [1.53, 1.53, 15.62], [3.06, 3.06, 15.62], [3.06, 0.0, 17.72], [1.53, 1.53, 17.82], [0.0, 0.0, 31.06], [1.53, 1.53, 31.43], [1.55, 1.55, 29.12], [0.02, 0.02, 28.86], [3.05, 0.01, 26.61], [1.51, 1.53, 26.87], [1.54, 1.53, 24.63], [0.01, 0.01, 24.32], [0.01, 0.0, 22.08], [1.54, 1.54, 22.39], [1.53, 1.53, 19.99], [3.06, 0.0, 19.9]], "relaxed_positions_A": [[1.53, 1.53, 7.07], [3.06, 0.0, 6.97], [3.06, 0.0, 9.16], [1.53, 1.53, 9.14], [1.53, 1.53, 11.3], [3.06, 3.06, 11.3], [-0.0, 0.0, 13.45], [1.53, 1.53, 13.47], [1.53, 1.53, 15.6], [3.06, 3.06, 15.63], [3.06, 0.0, 17.72], [1.53, 1.53, 17.83], [-0.02, -0.0, 31.15], [1.51, 1.53, 31.52], [1.53, 1.54, 29.21], [0.0, 0.02, 28.95], [3.03, 0.0, 26.7], [1.5, 1.53, 26.96], [1.54, 1.53, 24.72], [0.01, 0.0, 24.39], [0.0, 0.0, 22.09], [1.53, 1.53, 22.48], [1.53, 1.53, 19.99], [3.06, 0.0, 19.91]], "largest_force_eV_per_A": 0.07}, "run_times": ["structure search with the learned potential PET-MAD and D3 (24 atoms): 72 s on 16 vCPUs (AMD EPYC).", "r²SCAN+rVV10 relaxation of a slab in our DFT code, 3 runs (12 to 24 atoms): 36 to 73 s each on 16 vCPUs (AMD EPYC, Intel Xeon).", "r²SCAN+rVV10 single point of a slab in our DFT code, 3 runs (12 to 24 atoms): 8 to 17 s each on 16 vCPUs (AMD EPYC)."]}